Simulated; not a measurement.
{"formula": "KCrSnO4", "space_group": "Pm", "property": "electric field gradients and quadrupole couplings", "method": {"name": "r²SCAN+U (U = 1 eV on Cr)", "program": "dft", "known_error": "In our tests on 74 crystals, none a known magnet or with a U, 83 quadrupole couplings lay typically 10% from the measured ones, but small ones can be far off, and in four salts with nearly degenerate d orbitals Fe's Mössbauer splittings were mostly 1.6 to 3 times too large."}, "notes": ["The gradients are for atoms at rest. Vzz is the tensor's principal value of largest size. A coupling is the size of eQVzz/h, for the isotope's tabulated quadrupole moment Q (Stone, IAEA, INDC(NDS)-0833, 2021). A site's number counts its element's sites in the structure's order.", "Spin–orbit coupling is left out, which can move the gradients at and beside Sn. In our tests it moved some heavy elements' by next to nothing, and Bi's in Bi₂Se₃ by over half.", "The gradients are those of the magnetic state, whose order, uneven filling of the orbitals or slight distortion can give a site a gradient or an asymmetry that the structure's symmetry forbids. Where it makes a site's atoms differ, the largest is given. An NQR line leaves out the hyperfine field of that order, which would split it.", "The remaining notes are on the crystal's structure and ground state.", "In our tests on oxides, the gap in r²SCAN with a U missed measured ones by 0.5 eV on average, and was about as often too wide as too narrow.", "r²SCAN+U can choose the wrong magnetic order, or give one to a crystal that really has none."], "values": {"sites": {"K": {"Vzz_1e21_V_per_m2": -4.36, "asymmetry": 0.5, "Vzz_axis": "at 34° to its shortest bond (to O)", "isotope": "39K", "quadrupole_coupling_size_MHz": 6.36, "highest_NQR_line_MHz": 3.31}, "Cr": {"Vzz_1e21_V_per_m2": 1.68, "asymmetry": 0.21, "isotope": "53Cr", "quadrupole_coupling_size_MHz": 6.11, "highest_NQR_line_MHz": 3.08}, "Sn": {"Vzz_1e21_V_per_m2": 9.32, "asymmetry": 0.31}, "O1": {"Vzz_1e21_V_per_m2": -3.54, "asymmetry": 0.56, "isotope": "17O", "quadrupole_coupling_size_MHz": 2.19, "highest_NQR_line_MHz": 0.624}, "O2": {"Vzz_1e21_V_per_m2": -3.89, "asymmetry": 0.62, "isotope": "17O", "quadrupole_coupling_size_MHz": 2.41, "highest_NQR_line_MHz": 0.678}, "O3": {"Vzz_1e21_V_per_m2": -3.77, "asymmetry": 0.44, "isotope": "17O", "quadrupole_coupling_size_MHz": 2.33, "highest_NQR_line_MHz": 0.676}, "O4": {"Vzz_1e21_V_per_m2": -3.71, "asymmetry": 0.62, "isotope": "17O", "quadrupole_coupling_size_MHz": 2.3, "highest_NQR_line_MHz": 0.647}}}, "structure": {"cell": {"a": 5.266, "b": 3.113, "c": 6.531, "beta": 104.96}, "sites": [["K", "1a", 0, 0, 0], ["Cr", "1a", 0.15, 0, 0.5098], ["Sn", "1b", 0.6435, 0.5, 0.4911], ["O", "1a", 0.5334, 0, 0.6635], ["O", "1a", 0.7725, 0, 0.3323], ["O", "1b", 0.035, 0.5, 0.6645], ["O", "1b", 0.2488, 0.5, 0.3427]], "relaxed_in": "r²SCAN+U (U = 1 eV on Cr)", "starting_structure": "a calculated one, made by putting other elements into a structure from the Materials Project or the Crystallography Open Database and relaxing it with the learned potential PET-OMat"}, "ground_state": {"method": "r²SCAN+U", "program": "dft", "energy_above_hull_meV_per_atom": 19, "magnetic_order": "antiferromagnetic"}, "run_times": {"this_property": ["r²SCAN+U single point with electric field gradients (14 atoms, 180 k-points, spin-polarised): 24 s on 16 vCPUs (Intel Xeon)."]}}